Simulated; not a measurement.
{"formula": "CuIrTe4", "space_group": "C2/m", "property": "optical response and colour of a metal", "method": {"name": "r²SCAN+rVV10", "program": "dft", "known_error": "In our tests on 21 metals, its reflectance near 633 nm missed the measured one by 4 percentage points in the median, but by 19 to 28 in copper, TiN and AuAl₂, and in an earlier test by 38 in VN."}, "notes": ["The spectrum is that of independent particles, without local fields or spin–orbit coupling. The free electrons' damping isn't calculated, but taken as 0.1 eV. The transitions between bands are smeared by 0.1 eV, and their lifetimes, which would smooth peaks and dips, are left out.", "A reflectance is a flat surface's at normal incidence, and the colour is that of its mirror reflection in daylight. They and ε are means over polarisations. The film is free-standing and has that mean ε, and the sunlight is AM1.5G. The sphere is far smaller than the wavelength, and a value for a range is a mean over photon energy.", "The lowest plasmon is taken as the first energy at which ε₁ rises through zero with an ε₂ under 2, or under 5 if that zero is sharp. The strongest peak of energy loss can lie far higher. Over 8 eV ε₁ often grazes zero, so the plasmon can be many eV wide, and another zero could have counted. Its energy hasn't been tested against measurement."], "structure": {"cell": {"a": 12.417, "b": 3.988, "c": 6.997, "beta": 122.8}, "sites": [["Cu", "2a", 0, 0, 0], ["Ir", "2d", 0, 0.5, 0.5], ["Te", "4i", 0.1192, 0, 0.4343], ["Te", "4i", 0.3576, 0, 0.055]], "relaxed_in": "r²SCAN+rVV10", "starting_structure": "a calculated one from the Alexandria database"}, "values": {"unscreened_plasma_energy_of_free_electrons_eV": 3.82, "least_unscreened_plasma_energy_over_polarisations_eV": 2.47, "polarisation_of_plasmon_and_onset": "in the direction in which the crystal conducts best", "lowest_plasmon_eV": 18.73, "interband_onset_eV": null, "reflectance_percent": {"450 nm": 54, "550 nm": 56, "633 nm": 59, "650 nm": 59}, "permittivity_at_633_nm": {"ε1": -4.9, "ε2": 23}, "interband_ε2": {"0.5 eV": 32, "0.75 eV": 40, "1 eV": 44, "1.25 eV": 38, "1.5 eV": 33, "2 eV": 22, "3 eV": 12, "5 eV": 7.6}, "plasmonic_quality_−ε1/ε2_at_633_nm": 0.22, "colour_CIELAB": {"L*": 80, "a*": 2, "b*": 2, "C*": 3}, "sunlight_absorbed_by_an_opaque_piece_percent": 41, "daylight_through_a_10_nm_film_percent": 25, "width_of_hyperbolic_range_eV": 0.0, "absorption_of_a_small_sphere_in_water_um2_per_um3": {"400 to 700 nm": 15, "700 to 1350 nm": 3.9}, "mean_interband_ε2_from_800_to_2500_nm": 38}, "ground_state": {"method": "r²SCAN+rVV10", "program": "dft", "energy_above_hull_meV_per_atom": 42, "magnetic_order": "none"}, "notes_on_the_results": {"notes": ["The free electrons' plasma energy is 3.82 eV (4.5 along b, 4.2 at 6° from a and 2.5 nearly perpendicular to the ab plane). The plasmon is given for light polarised in the direction in which the crystal conducts best. That polarisation's ε₁ first rises through zero at 0.59 eV, but with an ε₂ of 57 that is too damped to count as a plasmon. The lowest zero that is sharp, or has little loss, is the plasmon at 18.73 eV.", "Up to 8 eV, the mean ε₂ of the transitions between bands has a local peak of 44 at 1.0 eV. For light polarised in the direction in which the crystal conducts best, the ε₂ of the transitions between bands is already over 1 at 0.3 eV, the lowest energy that is looked at, so no onset is given. A clear window, in which it stays under 1 just above the plasmon, is looked for only where the plasmon lies under 5 eV.", "At 633 nm, by axis, ε is −12 + 28i along b, −8.0 + 23i at 7° from a and 5.2 + 17i nearly perpendicular to the ab plane. Depending on the polarisation, the reflectance runs from 46 to 68%, a contrast of 21 points by the unrounded values.", "The absorption of a small sphere of it in water has no strong, clear peak between 0.5 and 5 eV, but rises to 65 μm² per μm³ by 5 eV. The sphere's plasmon needs ε₁ near −3.5 and a small ε₂.", "From 1.03 eV to 6.28 eV, ε₁ is negative for one polarisation and positive for another, and that is the widest of several such stretches. But to count as hyperbolic it has to be larger in size than ε₂ in both, and no such range is 0.05 eV wide. Within that stretch it comes nearest at 2.60 eV, where ε is −10 + 14i along b and 5.7 + 13i nearly perpendicular to the ab plane."]}, "run_times": {"this_property": ["r²SCAN+rVV10 single point with independent-particle optics (6 atoms, 480 k-points, 240-point k-mesh for the optics, 97 bands, k·p interpolation between the k-points): 36 s on 16 vCPUs (AMD EPYC)."]}}